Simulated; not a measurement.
{"film": "porous organosilicate glass (SiCOH) with two methyl groups to three Si", "guest": "Ir", "method": "Plane-wave PAW DFT in our DFT code, at Γ, in fixed periodic cells with one added atom of the guest. Many starts were proposed by a learned potential, and r²SCAN found every structure here, with a cutoff of 330 eV, coarse grids and a held total spin. Energies are single points at those structures, with a free spin and the program's search for lower electronic states, in r²SCAN, r²SCAN+rVV10 and PBEsol at 570 eV, and in HSE06 and DD-PBE0 at 510 eV. (The cutoffs are smooth, and the program's warnings quote their upper ends, 10% higher.) Another method may prefer another site, spin or path than r²SCAN's. DD-PBE0 is PBE0 with 1/ε∞ of exact exchange, here 0.54. A full shell with a wide gap was tested for a magnetic state only in r²SCAN. There is no spin–orbit coupling, and no thermal or zero-point term. A cell's highest filled and lowest empty Kohn–Sham levels are given where they lie at the guest, shifted for its images, which can put them outside the gap.", "cells": "The film is modelled by 5 periodic cells, with no surface, which were chosen from 12 for a low energy and a wide gap. Each was built from chosen groups, with no dangling bond, by Wooten, Winer and Weaire's bond switching on our own rough springs, at a chosen 1.12 g/cm³ and around a pore about 1 nm wide, so its chemistry is assumed, and a deposited film has more defects. The learned potential PET-MAD-S 1.6 then relaxed each, with or without a brief anneal, and kept whichever of 50 or more local disturbances lowered it, and r²SCAN+rVV10 relaxed it to zero stress. This record uses 3 of them.", "check_against_measurements": "We found no measured energy of solution or charge level to check these against. Ten ions' bonds in silica, two silicate glasses and As₂Se₃ were a mean of 3.7% from those in X-ray absorption, and mostly too long, which missed our mark of 3%. The measured ions have compensating charges nearby, which these lack, and six are in a glass of another composition.", "known_errors": "Cells scatter by a median 0.14 eV, and in 10 trials another seed's first search moved the stablest energy by a mean of 0.15 eV (each about 6% of a typical one), and at worst by 0.65 eV. In cells four times as large, 9 energies at charge +1 moved by a mean of 0.02 eV (about 1%), 16 at +2 by 0.10 eV (2%), and 10 at higher charges by 0.25 eV (5%), and at worst by 0.53 eV. About a tenth of charged sites have a potential that is centred away from the guest, and can be further off. VASP's r²SCAN, at the same structures, differed from 21 energies of solution by a mean of 0.04 eV (1.5%). A search twice as hard found a site over 0.1 eV lower for 16 of 81 charges, and ended that much higher for 3. Real films have rarer and deeper sites, and other defects, than a few small cells do, and their density may differ.", "film_alone": {"atoms_in_a_cell": {"Si": 27, "C": 18, "O": 45, "H": 54}, "density_g_per_cm3": 1.29, "r²SCAN_permittivity_at_Γ_as_a_median_of_three_cells": {"static": 2.59, "optical": 1.85}, "gap_at_Γ_eV": {"r²SCAN": 6.39, "r²SCAN+rVV10": 6.26, "PBEsol": 5.65, "HSE06": 7.02, "DD-PBE0": 10.24}}, "definitions": "An energy of solution is that of moving one atom from its own crystal (fcc Ir, relaxed in each semilocal method on a dense mesh), or from the vacuum, to the lowest site found in a cell. Any electrons go to or from the middle of that method's gap. A real contact sets another Fermi level, and each eV higher adds the charge × 1 eV, so a negative energy needn't mean that the metal dissolves. A charge is the whole cell's, and needn't be the guest's oxidation state. Its images are corrected by Kumagai and Oba's scheme. Charges from −1 to +2 were tried. A learned potential relaxed over 100 starts in a cell, in its voids and its bonds, and at each charge r²SCAN relaxed the lowest few and some others. In cell 2 r²SCAN also started from low sites found there for Pt. In cell 1 r²SCAN also started from low sites found there for Ru. The guest replaces no atom, so a slow reaction with the film could end lower. A charge has values only if r²SCAN leaves no loose electron, hole or spin in the film in at least half of the cells, though the film's own bonds may take up or give a pair of electrons. A level under 0 or over the gap lies in a band. Two of the film's atoms count as bonded up to 0.33 Å over their covalent radii's sum, unless both are Si, Ge, B or P and they share two or more N, O or C neighbours. A bond is listed as broken or made only if their distance also changes by over 0.5 Å, and a metal's contacts with metals, Si or Ge aren't listed.", "stablest_charge_at_mid-gap": {"r²SCAN": "0", "r²SCAN+rVV10": "0", "PBEsol": "0", "HSE06": "+1", "DD-PBE0": "+1"}, "its_mean_energy_of_solution_eV": {"from_its_crystal": {"r²SCAN": 4.05, "r²SCAN+rVV10": 4.22, "PBEsol": 4.3}, "from_the_free_atom": {"r²SCAN": -3.06, "r²SCAN+rVV10": -3.35, "PBEsol": -4.08, "HSE06": -2.53, "DD-PBE0": -2.11}}, "references'_moments_μB": {"the_free_atom": 3.0}, "mean_charge_levels_over_the_valence_edge_eV": {"r²SCAN": {"+2/+1": -0.24, "+1/0": 2.86, "0/−1": 4.09}, "r²SCAN+rVV10": {"+2/+1": -0.22, "+1/0": 2.89, "0/−1": 4.09}, "PBEsol": {"+2/+1": -0.48, "+1/0": 2.71, "0/−1": 3.51}, "HSE06": {"+2/+1": 0.55, "+1/0": 3.55, "0/−1": 4.76}, "DD-PBE0": {"+2/+1": 2.78, "+1/0": 5.5, "0/−1": 7.03}}, "methods_agree_on": {"the_stablest_charge": false, "the_sign_from_its_crystal": true, "the_sign_from_the_free_atom": true}, "by_charge": {"−1": {"mean_from_its_crystal_eV": {"r²SCAN": 4.94, "r²SCAN+rVV10": 5.18, "PBEsol": 4.98}, "mean_from_the_free_atom_eV": {"r²SCAN": -2.16, "r²SCAN+rVV10": -2.39, "PBEsol": -3.39, "HSE06": -1.24, "DD-PBE0": 0.18}, "r²SCAN_lowest_sites": {"cell 1": {"from_its_crystal_eV": 5.03, "charge_correction_in_that_eV": 0.54, "film's_bonds_changed": {"broken": {"Si–C": 1}}, "neighbours_Å": "H 1.84, C 2.02, Si 2.19, Si 2.50", "guest's_Bader_charge_e": -0.93, "cell's_moment_μB": 0, "highest_filled_level": {"over_the_film's_valence_edge_eV": 4.61, "share_on_the_guest": 0.67}, "atoms_within_3.6_Å_of_the_guest_xyz": "H -0.33 -1.70 -0.59; C 1.11 1.48 0.80; Si -1.05 -0.46 1.87; C -1.11 -1.52 -1.45; Si -1.80 0.20 -1.71; H 1.57 2.02 -0.04; H 1.93 1.05 1.39; H 0.61 2.21 1.44; O -0.74 1.36 -2.26; H -0.62 -1.88 -2.35; H -1.93 -2.18 -1.19; O -2.71 -0.51 1.63; O -3.08 0.68 -0.78; O -0.92 0.60 3.16; O -0.79 -1.91 2.65; H 1.16 -3.22 0.73"}, "cell 2": {"from_its_crystal_eV": 4.83, "charge_correction_in_that_eV": 0.59, "film's_bonds_changed": {"broken": {"Si–C": 1, "C–H": 1}}, "neighbours_Å": "H 1.55, H 2.00, C 2.12, C 2.19, Si 2.20", "guest's_Bader_charge_e": -0.42, "cell's_moment_μB": 0, "highest_filled_level": {"over_the_film's_valence_edge_eV": 4.57, "share_on_the_guest": 0.62}, "atoms_within_3.6_Å_of_the_guest_xyz": "H -0.42 -1.30 -0.74; H 0.84 1.37 1.19; C -1.95 0.82 -0.17; C 2.10 -0.63 -0.15; Si -0.37 -1.34 1.71; H 0.07 2.57 0.03; C 0.87 2.41 0.75; H -2.24 0.83 -1.24; H -1.98 1.87 0.16; H 2.25 -1.29 -1.01; H 2.77 0.23 -0.29; H -2.77 0.33 0.36; H 1.84 2.52 0.26; O 1.06 -2.14 2.04; Si 2.43 -1.50 1.40; O -0.78 -0.64 3.15; O -1.50 -2.56 1.57"}, "cell 3": {"from_its_crystal_eV": 4.97, "charge_correction_in_that_eV": 0.51, "film's_bonds_changed": {"broken": {"Si–O": 1, "C–H": 1}}, "neighbours_Å": "H 1.54, O 2.03, C 2.08, Si 2.20", "guest's_Bader_charge_e": -0.35, "cell's_moment_μB": 0, "highest_filled_level": {"over_the_film's_valence_edge_eV": 4.37, "share_on_the_guest": 0.68}, "lowest_empty_level": {"over_the_film's_valence_edge_eV": 7.28, "share_on_the_guest": 0.37}, "atoms_within_3.6_Å_of_the_guest_xyz": "H 1.41 0.53 -0.36; O -1.95 0.57 -0.07; C 1.34 -1.11 1.15; Si 0.13 -0.90 -2.01; H 1.28 -0.64 2.14; H -0.62 1.84 1.89; H 2.40 -1.14 0.88; Si 0.58 -2.76 1.06; H 1.08 2.28 1.68; O -1.04 -2.73 1.16; O -1.15 -1.87 -2.38; O 0.09 0.20 -3.24; C 0.09 2.67 1.87; O 1.46 -1.82 -2.34; Si -2.98 1.05 -1.17; O -0.07 3.40 -0.92"}}}, "0": {"mean_from_its_crystal_eV": {"r²SCAN": 4.05, "r²SCAN+rVV10": 4.22, "PBEsol": 4.3}, "mean_from_the_free_atom_eV": {"r²SCAN": -3.06, "r²SCAN+rVV10": -3.35, "PBEsol": -4.08, "HSE06": -2.49, "DD-PBE0": -1.73}, "r²SCAN_lowest_sites": {"cell 1": {"from_its_crystal_eV": 4.04, "film's_bonds_changed": {"broken": {"Si–C": 1, "C–H": 1}}, "neighbours_Å": "H 1.54, C 2.08, C 2.13, H 2.21, Si 2.26, H 2.30", "guest's_Bader_charge_e": -0.2, "cell's_moment_μB": 1.0, "guest's_Hirshfeld_moment_μB": 0.55, "highest_filled_level": {"over_the_film's_valence_edge_eV": 2.47, "share_on_the_guest": 0.39}, "lowest_empty_level": {"over_the_film's_valence_edge_eV": 3.72, "share_on_the_guest": 0.47}, "atoms_within_3.6_Å_of_the_guest_xyz": "H -0.03 0.49 -1.46; C 1.80 1.04 -0.02; C -2.13 0.01 -0.18; H 0.06 -0.90 2.01; Si 0.45 -1.65 -1.48; H -0.38 0.89 2.08; H 2.49 0.38 0.52; C 0.15 0.06 2.58; H -2.37 -1.07 -0.21; H 1.67 1.97 0.56; H -2.53 0.41 0.76; H 2.22 1.27 -0.99; H 1.19 0.32 2.70; O -0.70 -1.77 -2.63; O 1.88 -1.43 -2.23; O 0.49 -3.14 -0.81; Si -2.83 0.91 -1.62; H 0.50 2.91 -1.68"}, "cell 2": {"from_its_crystal_eV": 3.93, "film's_bonds_changed": {"broken": {"Si–C": 1, "C–H": 1}}, "neighbours_Å": "H 1.53, C 2.08, C 2.12, Si 2.27, O 2.48", "guest's_Bader_charge_e": -0.17, "cell's_moment_μB": 1.0, "guest's_Hirshfeld_moment_μB": 0.53, "highest_filled_level": {"over_the_film's_valence_edge_eV": 2.72, "share_on_the_guest": 0.4}, "lowest_empty_level": {"over_the_film's_valence_edge_eV": 3.89, "share_on_the_guest": 0.47}, "atoms_within_3.6_Å_of_the_guest_xyz": "H -0.07 -1.10 -1.07; C -1.75 0.60 -0.94; C 2.06 -0.37 -0.33; Si -0.23 -1.95 1.14; O -0.13 2.03 1.43; H -1.62 1.65 -1.20; H -2.56 0.51 -0.20; H 2.20 -0.74 -1.35; H 2.64 0.55 -0.24; H -2.03 0.03 -1.82; H 1.74 2.33 -1.05; O 1.30 -2.53 1.35; Si 2.61 -1.65 0.87; O -0.87 -1.74 2.62; O -2.05 0.63 2.56; O -1.10 -3.14 0.45; Si -1.57 2.15 2.29; Si 1.09 3.13 1.21"}, "cell 3": {"from_its_crystal_eV": 4.16, "film's_bonds_changed": {"broken": {"Si–C": 1}}, "neighbours_Å": "C 1.99, Si 2.24, O 2.44", "guest's_Bader_charge_e": -0.42, "cell's_moment_μB": 1.0, "guest's_Hirshfeld_moment_μB": 0.92, "highest_filled_level": {"over_the_film's_valence_edge_eV": 2.47, "share_on_the_guest": 0.85}, "lowest_empty_level": {"over_the_film's_valence_edge_eV": 3.8, "share_on_the_guest": 0.81}, "atoms_within_3.6_Å_of_the_guest_xyz": "C -0.53 -0.92 1.69; Si 1.10 -1.81 -0.73; O -0.02 1.25 -2.10; H 0.37 -0.89 2.33; H -1.33 -0.35 2.16; H -0.81 -1.97 1.59; O -1.16 2.31 0.86; O 0.67 -2.07 -2.30; H 1.31 1.38 2.63; O -2.47 1.80 -1.36; O 0.79 -3.25 0.04; O 2.75 -1.78 -0.70; Si 1.48 1.84 -2.40; Si -1.59 1.39 -2.66; H -2.00 -1.02 -2.67; O 1.93 2.68 -1.10"}}}, "+1": {"mean_from_its_crystal_eV": {"r²SCAN": 4.38, "r²SCAN+rVV10": 4.46, "PBEsol": 4.42}, "mean_from_the_free_atom_eV": {"r²SCAN": -2.73, "r²SCAN+rVV10": -3.12, "PBEsol": -3.96, "HSE06": -2.53, "DD-PBE0": -2.11}, "r²SCAN_lowest_sites": {"cell 1": {"from_its_crystal_eV": 4.42, "charge_correction_in_that_eV": 0.52, "film's_bonds_changed": {"broken": {"Si–C": 1, "C–H": 1}}, "neighbours_Å": "H 1.56, C 1.81, O 2.18, Si 2.29, O 2.44", "guest's_Bader_charge_e": 0.03, "cell's_moment_μB": 0, "highest_filled_level": {"over_the_film's_valence_edge_eV": -0.7, "share_on_the_guest": 0.69}, "lowest_empty_level": {"over_the_film's_valence_edge_eV": 2.59, "share_on_the_guest": 0.32}, "atoms_within_3.6_Å_of_the_guest_xyz": "H 1.51 -0.14 0.39; C -0.17 0.65 1.68; O -1.89 -0.05 -1.09; Si 0.48 1.95 -1.09; O 0.77 -0.92 -2.13; H -0.48 -0.04 2.48; H 0.07 1.66 2.01; H -1.06 -2.41 0.79; O -0.94 2.27 -1.85; Si -2.36 -1.66 -1.19; O 1.63 1.55 -2.18; Si 2.12 0.01 -2.39; C -2.11 -2.42 0.47; Si -2.35 1.47 -1.71; O 0.89 3.23 -0.23; O 3.25 -0.37 -1.33; H -2.72 -1.93 1.23; O -1.39 -2.34 -2.29"}, "cell 2": {"from_its_crystal_eV": 4.46, "charge_correction_in_that_eV": 0.49, "film's_bonds_changed": {"broken": {"Si–C": 1, "C–H": 1}}, "neighbours_Å": "H 1.54, C 1.81, O 2.31, Si 2.37, O 2.37, O 2.58", "guest's_Bader_charge_e": 0.11, "cell's_moment_μB": 0, "highest_filled_level": {"over_the_film's_valence_edge_eV": -0.49, "share_on_the_guest": 0.68}, "lowest_empty_level": {"over_the_film's_valence_edge_eV": 2.36, "share_on_the_guest": 0.34}, "atoms_within_3.6_Å_of_the_guest_xyz": "H -0.25 0.87 -1.25; C 0.56 -1.35 -1.07; O 1.65 1.39 0.82; Si -1.98 -1.23 -0.42; O 0.32 -1.46 1.84; H 0.82 -2.33 -0.65; O -0.68 2.06 1.39; H 0.68 -1.28 -2.15; Si 0.78 2.78 1.09; O -1.96 -2.29 0.82; Si -1.09 -2.28 2.18; O -3.34 -0.36 -0.40; O -1.99 -2.10 -1.79; Si 3.16 0.72 1.12; O 2.82 -0.70 1.84; Si 1.66 -1.28 2.81; H 0.20 3.29 -1.24"}, "cell 3": {"from_its_crystal_eV": 4.25, "charge_correction_in_that_eV": 0.47, "film's_bonds_changed": {"broken": {"Si–C": 2, "C–H": 1}, "made": {"Si–C": 1}}, "neighbours_Å": "H 1.54, C 2.04, C 2.05, O 2.27, O 2.38", "guest's_Bader_charge_e": 0.14, "cell's_moment_μB": 0, "highest_filled_level": {"over_the_film's_valence_edge_eV": -0.25, "share_on_the_guest": 0.66}, "lowest_empty_level": {"over_the_film's_valence_edge_eV": 3.11, "share_on_the_guest": 0.38}, "atoms_within_3.6_Å_of_the_guest_xyz": "H 0.01 0.63 1.40; C -0.60 1.90 -0.41; C -1.48 -0.85 1.12; O -0.51 -0.71 -2.10; Si 1.90 0.25 1.36; O 1.61 0.51 -1.68; H -0.97 -1.74 1.54; H -0.67 2.00 -1.49; H -1.59 2.05 0.04; H 0.10 2.63 -0.01; H -1.79 -0.28 2.00; H 0.66 -2.64 -0.23; Si 0.87 -0.29 -2.93; O 3.16 0.30 0.33; O 2.05 -1.05 2.29; O 1.93 1.63 2.18; Si -3.01 -1.46 0.24; Si 3.16 0.90 -1.19; O -2.63 -1.97 -1.26; Si -2.00 -1.33 -2.60"}}}, "+2": {"mean_from_its_crystal_eV": {"r²SCAN": 7.81, "r²SCAN+rVV10": 7.81, "PBEsol": 7.72}, "mean_from_the_free_atom_eV": {"r²SCAN": 0.71, "r²SCAN+rVV10": 0.23, "PBEsol": -0.65, "HSE06": 0.44, "DD-PBE0": 0.22}, "r²SCAN_lowest_sites": {"cell 1": {"from_its_crystal_eV": 8.26, "charge_correction_in_that_eV": 1.97, "film's_bonds_changed": "none", "neighbours_Å": "H 1.77, O 2.10, O 2.14, O 2.14, O 2.43", "guest's_Bader_charge_e": 1.0, "cell's_moment_μB": 1.0, "guest's_Hirshfeld_moment_μB": 0.83, "highest_filled_level": {"over_the_film's_valence_edge_eV": -1.56, "share_on_the_guest": 0.7}, "lowest_empty_level": {"over_the_film's_valence_edge_eV": 0.55, "share_on_the_guest": 0.74}, "atoms_within_3.6_Å_of_the_guest_xyz": "H 0.99 1.30 -0.67; O -1.59 1.14 0.77; O -0.15 -1.66 1.34; O 1.34 -1.55 -0.63; C 0.43 1.68 -1.63; O -0.86 -1.27 -1.88; H 0.04 0.98 -2.37; Si 1.40 -2.16 0.94; H -0.28 2.46 -1.38; Si 0.50 -2.18 -1.99; O 0.20 1.60 2.54; Si -1.36 1.21 2.47; O -2.93 0.14 -1.30; Si -3.12 1.07 0.00; O 2.45 -1.36 1.83; Si -2.52 -1.37 -1.75; O -1.59 -0.29 3.02; Si -1.24 -1.83 2.65"}, "cell 2": {"from_its_crystal_eV": 6.88, "charge_correction_in_that_eV": 1.67, "film's_bonds_changed": {"broken": {"Si–C": 2}, "made": {"Si–O": 1}}, "neighbours_Å": "C 1.99, C 1.99, O 2.20, Si 2.31", "guest's_Bader_charge_e": 0.12, "cell's_moment_μB": 1.0, "guest's_Hirshfeld_moment_μB": 0.79, "highest_filled_level": {"over_the_film's_valence_edge_eV": -1.66, "share_on_the_guest": 0.72}, "lowest_empty_level": {"over_the_film's_valence_edge_eV": 0.05, "share_on_the_guest": 0.69}, "atoms_within_3.6_Å_of_the_guest_xyz": "C 0.90 -1.52 -0.90; C -0.07 -0.65 1.88; O 0.04 1.59 -1.52; Si -2.15 -0.44 -0.70; H -0.72 0.04 2.43; H 1.97 -1.42 -0.70; H 0.67 -1.46 -1.97; H 0.51 -2.46 -0.52; H 0.94 -0.65 2.31; H -0.52 -1.64 1.95; O -2.47 0.91 -1.57; O -2.09 -1.75 -1.63; Si -1.48 2.04 -2.21; Si 1.48 2.02 -2.27; O -3.32 -0.61 0.40; O 2.63 2.13 -1.14"}, "cell 3": {"from_its_crystal_eV": 8.29, "charge_correction_in_that_eV": 1.94, "film's_bonds_changed": {"broken": {"Si–C": 2, "C–H": 1}, "made": {"Si–C": 1}}, "neighbours_Å": "H 1.57, C 2.00, C 2.04, O 2.18, O 2.21", "guest's_Bader_charge_e": 0.68, "cell's_moment_μB": 1.0, "guest's_Hirshfeld_moment_μB": 0.64, "lowest_empty_level": {"over_the_film's_valence_edge_eV": -1.47, "share_on_the_guest": 0.56}, "atoms_within_3.6_Å_of_the_guest_xyz": "H 0.16 0.59 1.44; C -1.30 -1.05 1.10; C -0.82 1.85 -0.21; O -0.55 -0.61 -2.02; O 1.59 0.41 -1.48; H -0.91 -2.08 1.01; H -0.84 2.03 -1.28; Si 1.97 0.32 1.61; H -1.84 1.77 0.18; H -0.25 2.60 0.34; H -1.38 -0.81 2.16; H 1.11 -2.56 -0.15; Si 0.86 -0.23 -2.85; O 3.13 0.39 0.51; O 2.04 -1.03 2.44; Si -3.02 -1.42 0.30; Si 3.14 0.97 -1.02; O 1.88 1.69 2.40; O -2.67 -1.89 -1.22; Si -2.05 -1.24 -2.57"}}}}, "doubts": ["Some of these results are doubtful; see the notes after them."], "notes_on_the_results": {"doubts": ["At charge +2, the cells' sites rank quite differently in DD-PBE0 than in r²SCAN, so the mean there is probably too high, and its levels unsure."]}, "run_times": ["the guest's starting places, by geometry alone, 3 runs: 54 to 58 s each on 4 vCPUs (Intel Xeon).", "relaxations with a learned potential, and not DFT, 24 runs (145 atoms): 8 to 41 s each on one shared H100.", "relaxations at each charge, in r²SCAN at the searches' cutoff, in our DFT code, 3 runs (145 atoms): 4,232 to 6,558 s each on 16 vCPUs (AMD EPYC 9755, Intel Xeon 6975P-C).", "relaxations at each charge, in r²SCAN at the searches' cutoff, in our DFT code, 10 runs (145 atoms): 122 to 1,131 s each on 4 vCPUs (AMD EPYC, AMD EPYC 9755).", "single points in r²SCAN, then r²SCAN+rVV10, then PBEsol, with the search for lower states, in our DFT code, 15 runs (144 to 145 atoms): 53 to 347 s each on 8 vCPUs (AMD EPYC, AMD EPYC 9755, Intel Xeon).", "single points in HSE06, then DD-PBE0, with the search for lower states, in our DFT code, 3 runs (144 atoms): 16 to 21 s each on one H200.", "relaxations of the film with the guest taken out, in r²SCAN at the searches' cutoff, in our DFT code, 4 runs (144 atoms): 659 to 1,320 s each on 4 vCPUs (AMD EPYC, AMD EPYC 9755).", "single points in r²SCAN, with the search for lower states, in our DFT code, 4 runs (144 atoms): 64 to 276 s each on 8 vCPUs (AMD EPYC, AMD EPYC 9755).", "single points in HSE06, then DD-PBE0, with the search for lower states, in our DFT code, 12 runs (145 atoms): 30 to 82 s each on one H100.", "the free atom in r²SCAN, in our DFT code (1 atoms): 272 s on 8 vCPUs (AMD EPYC).", "the free atom in r²SCAN+rVV10, in our DFT code (1 atoms): 353 s on 8 vCPUs (AMD EPYC).", "the free atom in PBEsol, in our DFT code (1 atoms): 389 s on 8 vCPUs (AMD EPYC).", "the free atom in HSE06, in our DFT code (1 atoms): 138 s on 8 vCPUs (AMD EPYC).", "the free atom in DD-PBE0, in our DFT code (1 atoms): 334 s on 8 vCPUs (Intel Xeon).", "the guest's own crystal, relaxed in r²SCAN, in our DFT code (1 atoms): 13 s on 8 vCPUs (AMD EPYC).", "the guest's own crystal, relaxed in r²SCAN+rVV10, in our DFT code (1 atoms): 15 s on 8 vCPUs (AMD EPYC).", "the guest's own crystal, relaxed in PBEsol, in our DFT code (1 atoms): 10 s on 8 vCPUs (AMD EPYC)."]}